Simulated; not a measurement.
{"formula": "P4O6S", "space_group": "P2_1/c", "property": "spin–orbit splittings at the band edges", "method": {"name": "r²SCAN with spin–orbit coupling", "program": "dft", "known_error": "In our tests on 11 semiconductors with no atom heavier than tellurium, r²SCAN's split-off energies were typically 5% under the measured ones (in Carrier and Wei, arXiv:cond-mat/0403409), while its gaps are usually too narrow, and its spin splittings have had only one test against measurement (Sakano et al., arXiv:1205.3005)."}, "notes": ["The bands, and so the gap, were made self-consistent with spin–orbit coupling, with no atom moved.", "The crystal has an inversion, which with time reversal keeps every level twofold, so no band's spins are split.", "Coordinates of k are in the reciprocal axes of the conventional cell.", "The remaining notes are on the crystal's structure and ground state.", "In a crystal of molecules, the gap in r²SCAN+rVV10 was typically 35 to 45% narrower than by G₀W₀ in our tests."], "structure": {"cell": {"a": 8.159, "b": 9.072, "c": 9.447, "beta": 89.97}, "sites": [["P", "4e", 0.0276, 0.0427, 0.2705], ["P", "4e", 0.2991, 0.6113, 0.9016], ["P", "4e", 0.3134, 0.2111, 0.3515], ["P", "4e", 0.3264, 0.0053, 0.1094], ["O", "4e", 0.0981, 0.5832, 0.8718], ["O", "4e", 0.1105, 0.1894, 0.3304], ["O", "4e", 0.122, 0.0152, 0.1249], ["O", "4e", 0.3511, 0.0597, 0.4405], ["O", "4e", 0.3633, 0.614, 0.7361], ["O", "4e", 0.3732, 0.1605, 0.192], ["S", "4e", 0.2039, 0.5514, 0.2444]], "relaxed_in": "r²SCAN+rVV10", "starting_structure": "a calculated one from the Materials Project"}, "values": {"r²SCAN_gap_without_the_coupling_eV": 3.73, "r²SCAN_gap_with_the_coupling_eV": 3.73, "valence_top_at": "zone-boundary point k = (0.5, 0, 0)", "conduction_bottom_at": "near k = (0, 0.46, 0)", "valence_spin_splitting_meV": 0, "valence_spin_splitting_coefficient_α_eV_Å": 0, "conduction_spin_splitting_meV": 0, "conduction_spin_splitting_coefficient_α_eV_Å": 0}, "ground_state": {"method": "r²SCAN+rVV10", "program": "dft", "energy_above_hull_meV_per_atom": 128, "magnetic_order": "none"}, "notes_on_the_results": {"notes": ["Without the coupling, neither edge is a threefold level that lies clear of the other bands, so no split-off energy is given."]}, "run_times": {"this_property": ["r²SCAN single point (44 atoms, 16 k-points): 13 s on 4 vCPUs (AMD EPYC 9R45).", "r²SCAN single point (44 atoms, 54 k-points): 13 s on 16 vCPUs (AMD EPYC).", "r²SCAN single point with band energies, 4 runs (44 atoms, 16 k-points): from 9 s (bands at 8 k-points) to 26 s (bands at 56 k-points) on 16 vCPUs (AMD EPYC), summing to 73 s.", "r²SCAN+SOC single point with band energies (44 atoms, 16 k-points, with a search for the band edges over many further k-points): 24 s on 16 vCPUs (AMD EPYC).", "Together these used 30 vCPU-minutes."]}}